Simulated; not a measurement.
{"formula": "Ta", "space_group": "Im-3m", "property": "magnetic order and moments", "units": {"net spin moment": "μB per formula unit"}, "notes": ["The measured volume is a single paper's, mostly at room temperature, and other papers' can differ from it by 1 or 2%.", "A ground state's magnetic order is among collinear orders.", "A ground state's net spin moment is of the spins alone.", "A hybrid's magnetic order is among a few collinear orders from r²SCAN's search.", "The starting structure is a measured one from the Crystallography Open Database, with 1 atom in the primitive cell.", "Each ground state has the lowest of a few collinear magnetic orders, which needn't be the real crystal's.", "A method without structure_from relaxed the crystal itself. Its time sums all of its runs on this crystal, with any search of magnetic orders. A method with structure_from starts from that ground state, whose runs its time leaves out, and so does one with relaxed_again_from, which then relaxes the crystal by its own method. Runs on elements and free atoms, which many crystals share, are mostly left out too. Machines differ, so like runs' times can differ severalfold. K-points are counted before symmetry."], "calculated": {"the local density approximation": [{"method": "LDA", "program": "our DFT code", "values": {"magnetic order": "none", "net spin moment": 0.0}, "volume_above_measured_percent": -4.5, "vCPU_hours": 0.021, "longest_run": "Our DFT code, LDA relaxation (1 atom, 24×24×24 k-mesh, 4 steps): 4 s on 4 vCPUs (AMD EPYC)"}], "GGAs": [{"method": "AM05", "program": "VASP 6.6.1", "values": {"magnetic order": "none", "net spin moment": 0.0}, "volume_above_measured_percent": -2.3}, {"method": "BLYP", "program": "our DFT code", "values": {"magnetic order": "none", "net spin moment": 0.0}, "volume_above_measured_percent": 4.7, "vCPU_hours": 0.021, "longest_run": "Our DFT code, BLYP single point (2 atoms, 2,048 k-points, spin-polarised, light settings): 4 s on 4 vCPUs (AMD EPYC)"}, {"method": "PBE", "program": "our DFT code", "values": {"magnetic order": "none", "net spin moment": 0.0}, "volume_above_measured_percent": 1.5, "vCPU_hours": 0.022, "longest_run": "Our DFT code, PBE relaxation (1 atom, 17×17×17 k-mesh, 5 steps): 5 s on 4 vCPUs (AMD EPYC)"}, {"method": "PBEsol", "program": "our DFT code", "values": {"magnetic order": "none", "net spin moment": 0.0}, "volume_above_measured_percent": -1.9, "vCPU_hours": 0.018, "longest_run": "Our DFT code, PBEsol single point (2 atoms, 2,048 k-points, spin-polarised, light settings): 3 s on 4 vCPUs (AMD EPYC)"}, {"method": "revPBE", "program": "our DFT code", "values": {"magnetic order": "none", "net spin moment": 0.0}, "volume_above_measured_percent": 2.8, "vCPU_hours": 0.021, "longest_run": "Our DFT code, revPBE single point (2 atoms, 2,048 k-points, spin-polarised, light settings): 4 s on 4 vCPUs (AMD EPYC)"}, {"method": "RPBE", "program": "our DFT code", "values": {"magnetic order": "none", "net spin moment": 0.0}, "volume_above_measured_percent": 3.3, "vCPU_hours": 0.019, "longest_run": "Our DFT code, RPBE single point (2 atoms, 2,048 k-points, spin-polarised, light settings): 4 s on 4 vCPUs (AMD EPYC)"}], "GGAs with dispersion forces": [{"method": "BEEF-vdW", "program": "VASP 6.6.1", "values": {"magnetic order": "none", "net spin moment": 0.0}, "volume_above_measured_percent": 1.8}, {"method": "optB86b-vdW", "program": "VASP 6.6.1", "values": {"magnetic order": "none", "net spin moment": 0.0}, "volume_above_measured_percent": -0.7}, {"method": "optB88-vdW", "program": "VASP 6.6.1", "values": {"magnetic order": "none", "net spin moment": 0.0}, "volume_above_measured_percent": 0.5}, {"method": "PBE+D3", "program": "our DFT code", "values": {"magnetic order": "none", "net spin moment": 0.0}, "volume_above_measured_percent": -1.5, "vCPU_hours": 0.019, "longest_run": "Our DFT code, PBE+D3 relaxation (1 atom, 23×23×23 k-mesh, 4 steps): 4 s on 4 vCPUs (AMD EPYC)"}, {"method": "rev-vdW-DF2", "program": "VASP 6.6.1", "values": {"magnetic order": "none", "net spin moment": 0.0}, "volume_above_measured_percent": -0.6}, {"method": "revPBE+D3", "program": "our DFT code", "values": {"magnetic order": "none", "net spin moment": 0.0}, "volume_above_measured_percent": -2.6, "vCPU_hours": 0.026, "longest_run": "Our DFT code, revPBE+D3 relaxation (1 atom, 17×17×17 k-mesh, 6 steps): 6 s on 4 vCPUs (AMD EPYC)"}, {"method": "rVV10", "program": "VASP 6.6.1", "values": {"magnetic order": "none", "net spin moment": 0.0}, "volume_above_measured_percent": 3.3}, {"method": "vdW-DF-cx", "program": "VASP 6.6.1", "values": {"magnetic order": "none", "net spin moment": 0.0}, "volume_above_measured_percent": -1.8}, {"method": "vdW-DF2", "program": "VASP 6.6.1", "values": {"magnetic order": "none", "net spin moment": 0.0}, "volume_above_measured_percent": 6.9}, {"method": "vdW-DF3-opt2", "program": "VASP 6.6.1", "values": {"magnetic order": "none", "net spin moment": 0.0}, "volume_above_measured_percent": -0.8}], "meta-GGAs": [{"method": "LAK", "program": "VASP 6.6.1", "values": {"magnetic order": "none", "net spin moment": 0.0}, "volume_above_measured_percent": 4.9}, {"method": "MS2", "program": "VASP 6.6.1", "values": {"magnetic order": "none", "net spin moment": 0.0}, "volume_above_measured_percent": -2.5}, {"method": "OFR2", "program": "VASP 6.6.1", "values": {"magnetic order": "none", "net spin moment": 0.0}, "volume_above_measured_percent": -1.6}, {"method": "revTPSS", "program": "VASP 6.6.1", "values": {"magnetic order": "none", "net spin moment": 0.0}, "volume_above_measured_percent": -1.9}, {"method": "r²SCAN", "program": "our DFT code", "values": {"magnetic order": "none", "net spin moment": 0.0}, "volume_above_measured_percent": 0.2, "vCPU_hours": 0.041, "longest_run": "Our DFT code, r²SCAN single point (2 atoms, 2,048 k-points, spin-polarised, light settings): 10 s on 4 vCPUs (Intel Xeon)"}, {"method": "r²SCAN", "program": "VASP 6.6.1", "values": {"magnetic order": "none", "net spin moment": 0.0}, "volume_above_measured_percent": 0.0}, {"method": "r²SCAN+D3", "program": "our DFT code", "values": {"magnetic order": "none", "net spin moment": 0.0}, "volume_above_measured_percent": -1.2, "vCPU_hours": 0.032, "longest_run": "Our DFT code, r²SCAN+D3 single point (2 atoms, 2,048 k-points, spin-polarised, light settings): 7 s on 4 vCPUs (AMD EPYC)"}, {"method": "r²SCAN+D4", "program": "our DFT code", "values": {"magnetic order": "none", "net spin moment": 0.0}, "volume_above_measured_percent": -0.2, "vCPU_hours": 0.03, "longest_run": "Our DFT code, r²SCAN+D4 single point (2 atoms, 2,048 k-points, spin-polarised, light settings): 8 s on 4 vCPUs (AMD EPYC)"}, {"method": "r²SCAN+rVV10", "program": "our DFT code", "values": {"magnetic order": "none", "net spin moment": 0.0}, "volume_above_measured_percent": -0.7, "vCPU_hours": 0.041, "longest_run": "Our DFT code, r²SCAN+rVV10 single point (2 atoms, 2,048 k-points, spin-polarised, light settings): 9 s on 4 vCPUs (AMD EPYC)"}, {"method": "SCAN", "program": "VASP 6.6.1", "values": {"magnetic order": "none", "net spin moment": 0.0}, "volume_above_measured_percent": -2.8}], "hybrid functionals": [{"method": "B3LYP", "program": "our DFT code", "values": {"magnetic order": "none", "net spin moment": 0.0}, "volume_above_measured_percent": 2.6, "vCPU_hours": 1.3, "longest_run": "Our DFT code, B3LYP relaxation (1 atom, 14×14×14 k-mesh, 5 steps): 2.4 min on 16 vCPUs (AMD EPYC)"}, {"method": "HSE06", "program": "our DFT code", "values": {"magnetic order": "none", "net spin moment": 0.0}, "volume_above_measured_percent": 0.2, "vCPU_hours": 0.8, "longest_run": "Our DFT code, HSE06 relaxation (1 atom, 14×14×14 k-mesh, 4 steps): 86 s on 16 vCPUs (AMD EPYC)"}, {"method": "HSE06+D3", "program": "our DFT code", "values": {"magnetic order": "none", "net spin moment": 0.0}, "volume_above_measured_percent": -4.2, "vCPU_hours": 0.98, "longest_run": "Our DFT code, HSE06+D3 relaxation (1 atom, 14×14×14 k-mesh, 6 steps): 1.7 min on 16 vCPUs (Intel Xeon)"}, {"method": "HSEsol", "program": "our DFT code", "values": {"magnetic order": "none", "net spin moment": 0.0}, "volume_above_measured_percent": -2.1, "vCPU_hours": 0.71, "longest_run": "Our DFT code, HSEsol relaxation (1 atom, 14×14×14 k-mesh, 5 steps): 62 s on 16 vCPUs (Intel Xeon)"}, {"method": "PBE0", "program": "our DFT code", "qualified_as": {"magnetic order": "undecided"}, "values": {"magnetic order": "none", "net spin moment": 0.0}, "volume_above_measured_percent": 0.2, "vCPU_hours": 18, "longest_run": "Our DFT code, PBE0 single point, with its SCF unconverged (1 atom, 20×20×20 k-mesh, spin-polarised): 19 min on 16 vCPUs (Intel Xeon)"}, {"method": "r²SCAN0", "program": "our DFT code", "qualified_as": {"magnetic order": "with moments that are too faint to trust"}, "values": {"magnetic order": "ferromagnetic", "net spin moment": 0.11}, "volume_above_measured_percent": 0.0, "vCPU_hours": 2.6, "longest_run": "Our DFT code, r²SCAN0 relaxation (1 atom, 14×14×14 k-mesh, spin-polarised, 4 steps): 5.0 min on 16 vCPUs (Intel Xeon)"}, {"method": "r²SCANh", "program": "our DFT code", "values": {"magnetic order": "none", "net spin moment": 0.0}, "volume_above_measured_percent": -0.3, "vCPU_hours": 0.8, "longest_run": "Our DFT code, r²SCANh single point (1 atom, 14×14×14 k-mesh, spin-polarised): 75 s on 16 vCPUs (Intel Xeon)"}]}}